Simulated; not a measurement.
{"formula": "Pd(IO3)2", "space_group": "Pbca", "property": "an insulator's quasiparticle gap, as photoemission measures it", "method": {"name": "G₀W₀, starting from the crystal as relaxed in r²SCAN+rVV10", "program": "dft", "settings": {"start": "HSE06"}, "as_run": ["G₀W₀ from HSE06, by the DFT code, on the structure that r²SCAN+rVV10 relaxed in the DFT code, with the screening's full dependence on frequency and without spin–orbit coupling or phonons."], "by_quantity": ["band gap, least direct gap: G₀W₀ from HSE06"], "in_general": "One step of many-body perturbation theory corrects a starting functional's band edges for screened exchange and correlation. Excitons, phonons and spin–orbit coupling, which usually lower absorption edges, are left out. Started from r²SCAN it averaged 0.1 eV above 24 simple solids' measured gaps, and started from HSE06 0.3, scattering by 0.2. From r²SCAN, shallow filled d levels left gaps too narrow, by 1.4 eV in CuCl and 0.5 in ZnO, probably partly because our basis is incomplete. The DFT code calculates the quasiparticle levels. Our own scripts extrapolate them in plane waves and k-points, interpolate the corrections onto the crystal's denser bands, and for heavy atoms may estimate spin–orbit coupling from its effect in r²SCAN."}, "notes": ["G₀W₀ from HSE06, by the DFT code, on the structure that r²SCAN+rVV10 relaxed in the DFT code, with the screening's full dependence on frequency and without spin–orbit coupling or phonons."], "structure": {"cell": {"a": 5.858, "b": 5.947, "c": 14.876}, "sites": [["Pd", "4a", 0, 0, 0], ["I", "8c", 0.0355, 0.076, 0.3482], ["O", "8c", 0.1178, 0.6764, 0.6054], ["O", "8c", 0.1849, -0.0138, 0.4495], ["O", "8c", 0.2429, 0.7216, 0.2853]], "relaxed_in": "r²SCAN+rVV10", "starting_structure": "a measured one from the Crystallography Open Database"}, "values": {"band_gap_by_G₀W₀_from_HSE06_in_eV": 3.6, "least_direct_gap_by_G₀W₀_from_HSE06_in_eV": 3.72, "excess_of_the_least_direct_gap_over_the_band_gap_by_G₀W₀_from_HSE06_in_eV": 0.12}, "notes_on_the_results": {"notes": ["Band gap by G₀W₀: 3.60 eV, indirect, from the zone-boundary point k = (0.5, 0.5, 0) to a point near k = (0, 0.25, 0). The least direct gap is 3.72 eV, at a point near k = (0, 0.22, 0). Here k is in the reciprocal axes of the conventional cell.", "In HSE06, G₀W₀'s two edge states lie 2.86 eV apart. With bare exact exchange in place of HSE06's exchange and correlation they would lie 11.8 eV apart, so screening takes back 8.2 eV. The quasiparticles' weights Z are 0.77 at the top and 0.80 at the bottom.", "Convergence: 16 k-points, with the screening and the empty bands cut off at 100 eV, give an unconverged 3.48 eV. Extrapolating the mesh, from 4 and 16 points, changes that by 0.00 eV. Extrapolating the basis, by runs with harder PAW files and cutoffs of up to 260 eV on a coarser mesh, from r²SCAN, and by a remainder that is fitted to higher cutoffs in small cells, changes it by +0.12 eV. The numerical error is about ±0.07 eV, mostly from the basis.", "Spin–orbit coupling narrows r²SCAN's gap by 0.04 eV."], "on_the_method": {"caveats": ["The numerical error is about ±0.07 eV, mostly from the basis."], "uncertainty_of_the_calculation": {"band gap": "0.07 eV"}}}, "run_times": {"this_calculation": ["G₀W₀@HSE06 quasiparticle energies with their ground state (36 atoms, 4 k-points, 1,353 bands, 100 eV screening cutoff): 2.7 min on 16 vCPUs (AMD EPYC).", "G₀W₀@HSE06 quasiparticle energies with their ground state (36 atoms, 16 k-points, 1,353 bands, 100 eV screening cutoff): 87 s on 60 vCPUs (AMD EPYC).", "G₀W₀@r²SCAN quasiparticle energies with their ground state, 2 runs (36 atoms, 2 k-points): 80 s (1,353 bands, 100 eV screening cutoff) and 2.2 min (1,442 bands, 105 eV screening cutoff) on 4 vCPUs (Intel Xeon).", "G₀W₀@r²SCAN quasiparticle energies with their ground state (36 atoms, 2 k-points, 2,670 bands, 165 eV screening cutoff): 71 s on 16 vCPUs (AMD EPYC).", "G₀W₀@r²SCAN quasiparticle energies with their ground state (36 atoms, 2 k-points, 5,110 bands, 260 eV screening cutoff): 2.6 min on 60 vCPUs (AMD EPYC).", "r²SCAN+rVV10 single point with band energies (36 atoms, 18 k-points, bands at 5 k-points): 13 s on 16 vCPUs (Intel Xeon).", "r²SCAN single point (36 atoms, 18 k-points): 19 s on 4 vCPUs (AMD EPYC).", "r²SCAN single point (36 atoms, 80 k-points): 33 s on 16 vCPUs (Intel Xeon).", "r²SCAN single point with band energies, 3 runs (36 atoms, 18 k-points): from 10 s (bands at 10 k-points) to 27 s (bands at 50 k-points) on 16 vCPUs, summing to 51 s.", "r²SCAN+SOC single point with band energies (36 atoms, 18 k-points, with a search for the band edges over many further k-points): 55 s on 16 vCPUs (AMD EPYC).", "Together these used 6.1 vCPU-hours."]}}